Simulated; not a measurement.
{"formula": "Fr2CrAs2", "space_group": "Ibam", "property": "relaxed structure and formation energy", "method": {"name": "r²SCAN+rVV10", "program": "dft", "known_error": "On compounds with a large volume per atom in our tests, it missed measured formation enthalpies by 0.06 eV per atom and volumes by 1.7% on average."}, "notes": ["DFT took every step of the relaxation. No distortion of lower symmetry was looked for, except any that an order of spins or orbitals brings, so the crystal may be unstable against one.", "The values with spin–orbit coupling rest on a further run, with no atom moved and the spins started along c. All the others leave it out.", "The hull is built from a list of measured and predicted phases of these elements, in the same method. Most of those were relaxed by a learned potential and then loosely by DFT, which in a few left the potential's cell as it was.", "The states at the Fermi level are averaged over about 0.1 eV.", "Our list of phases has no other structure of this formula, so none was compared.", "Nearly all the compounds of Fr from which the hull is built are copies of like elements' compounds, so a missing competing phase is likelier than usual.", "r²SCAN puts the magnetic metals Cr, Fe and Co too low in energy beside many of their compounds, so one that has been made can seem unstable, most of all where that element is among its competing phases. In our tests, the formation energies of CoSb, Co₂P, Zr₂Co, HfCo₂, FeGe, FeSi and Cr₃Si lay about 0.1 to 0.2 eV per atom above measured ones, but those of Pt's alloys with Cr or Fe (CrPt₃, FePt, FePt₃ and Fe₃Pt) lay about as far below.", "Francium has no stable isotope, so this crystal is radioactive.", "r²SCAN+rVV10 can give a metal moments that are too large, or that the real one lacks, and can choose the wrong order."], "structure": {"cell": {"a": 7.741, "b": 14.537, "c": 6.531}, "sites": [["Fr", "8j", 0.1538, 0.345, 0], ["Cr", "4a", 0, 0, 0.25], ["As", "8j", 0.1624, 0.0867, 0]], "relaxed_in": "r²SCAN+rVV10", "before_relaxation": {"source": "a guess, made by putting other elements into another crystal's structure, with its cell estimated from like compounds, by learned potentials and a fit to DFT's volumes", "space_group": "Ibam", "cell": {"a": 7.91, "b": 14.564, "c": 6.539}, "sites": [["Fr", "8j", 0.1569, 0.3491, 0], ["Cr", "4a", 0, 0, 0.25], ["As", "8j", 0.1595, 0.0892, 0]]}}, "values": {"formation_energy_eV_per_atom": -0.439, "energy_above_hull_meV_per_atom": 23, "band_gap_eV": 0.0, "states_at_fermi_level_per_eV_per_atom": 0.67, "unenhanced_sommerfeld_coefficient_mJ_per_K2_per_mol_of_atoms": 1.58, "density_g_per_cm3": 5.86, "volume_Å3_per_atom": 36.74, "magnetic_order": "ferromagnetic", "kind_of_order_is_decided_in_this_method": true, "net_moment_μB_per_formula_unit": 2.0, "formation_energy_with_spin_orbit_eV_per_atom": -0.446, "band_gap_with_spin_orbit_eV": 0.0, "states_at_fermi_level_with_spin_orbit_per_eV_per_atom": 0.67, "dimensions_of_bonding": 3, "is_polar": false, "nearest_neighbours_Å": {"Cr–As": 2.42, "Fr–As": 3.7}, "neighbours": {"Fr": "6 As at 3.70 to 4.06 Å, 2 Cr at 3.86 Å and 2 Fr at 4.04 Å", "Cr": "4 As at 2.42 Å [CrAs₄ tetrahedron, angles 95 to 117°]", "As": "2 Cr at 2.42 Å (85° apart) and 6 Fr at 3.70 to 4.06 Å"}, "shortest_distances_of_other_pairs_Å": {"Cr–Cr": 3.27}, "lowest_mixture_of_other_formulas": [{"formula": "Fr5As4", "space_group": "C2/m", "share_of_atoms": 0.45, "formation_energy_eV_per_atom": -0.545, "structure_is_by_analogy": true}, {"formula": "FrCrAs", "space_group": "P4/nmm", "share_of_atoms": 0.45, "formation_energy_eV_per_atom": -0.39, "structure_is_by_analogy": true}, {"formula": "CrAs", "space_group": "P6_3/mmc", "share_of_atoms": 0.1, "formation_energy_eV_per_atom": -0.411, "structure_is_from": "the Materials Project"}], "energy_above_that_mixture_meV_per_atom": 23}, "notes_on_the_results": {"notes": ["Through its 4 As, Cr shares edges with 2 Cr. That count leaves out Fr.", "The formation energy is relative to bcc Fr (a calculated form, as the solid has never been made), antiferromagnetic bcc Cr and grey As.", "The relaxed crystal is itself among the listed phases, one built by analogy with a form of Cs₂CrAs₂."]}, "run_times": {"relaxation_and_ground_state": ["r²SCAN+rVV10 single point, 2 runs (10 atoms): 42 s (96 k-points, light settings) and 2.5 min (32 k-points, spin-polarised) on 4 vCPUs (Intel Xeon).", "r²SCAN+rVV10 single point, 10 runs (spin-polarised, light settings): from 22 s (10 atoms, 96 k-points) to 3.5 min (20 atoms, 64 k-points) on 16 vCPUs, summing to 15 min.", "r²SCAN+rVV10 relaxation, 9 runs: from 34 s (10 atoms, 120 k-points, 2 steps) to 20 min (20 atoms, 24 k-points, spin-polarised, 29 steps) on 16 vCPUs (Intel Xeon), summing to 53 min.", "r²SCAN+rVV10 single point with band energies, 2 runs (10 atoms, 256 k-points, spin-polarised): 73 s (bands at 4 k-points) and 2.2 min (bands at 115 k-points) on 16 vCPUs (Intel Xeon).", "r²SCAN+rVV10 single point with density of states (10 atoms, 48 k-points, 384-point k-mesh for the density of states, spin-polarised): 48 s on 16 vCPUs (Intel Xeon).", "r²SCAN+rVV10+SOC single point with density of states (10 atoms, 48 k-points, 384-point k-mesh for the density of states): 5.8 min on 16 vCPUs (Intel Xeon).", "Together these used 21 vCPU-hours."]}}